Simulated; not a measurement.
{"formula": "CuCr4O12", "space_group": "C2", "property": "plasma frequency and Fermi velocity", "method": {"name": "r²SCAN+U (U = 3 eV on Cu and 1 eV on Cr)", "program": "The DFT code and BoltzTraP2 26.3.1", "known_error": "In our tests on 28 metals, its plasma frequencies missed the measured ones by 13% in the median and were mostly too high, most of all in the magnets Fe and FeSn, at 1.7 and 2.6 times the measured."}, "notes": ["BoltzTraP2 interpolated the bands from 680 irreducible k-points. The sums over the Fermi surface are at 300 K, without spin–orbit coupling. The plasma frequency is Drude's, unscreened. All electrons are taken to have one mean free path λ, which isn't calculated. Correlations that make electrons heavier are left out.", "These figures depend on the U, and this method can leave a real Mott insulator metallic.", "These are the figures of the magnetic order that is given, and can change much with that order.", "The remaining notes are on the crystal's structure and ground state.", "r²SCAN+U can choose the wrong magnetic order, or give one to a crystal that really has none."], "caution": "Some of these results are doubtful; see the notes after them.", "values": {"plasma_frequency_eV": 0.29, "rms_fermi_velocity_1e5_m_per_s": 1.29, "resistivity_times_mean_free_path_1e-16_ohm_m2": 903, "lowest_plasma_frequency_eV": 0.15, "highest_plasma_frequency_eV": 0.37, "resistivity_times_mean_free_path_along_best_axis_1e-16_ohm_m2": 634, "resistivity_times_mean_free_path_along_worst_axis_1e-16_ohm_m2": null, "spin_polarisation_of_current_percent": 100}, "structure": {"cell": {"a": 9.843, "b": 8.762, "c": 5.66, "beta": 107.18}, "sites": [["Cu", "2a", 0, 0.0063, 0], ["Cr", "4c", 0.2023, 0.4957, 0.4851], ["Cr", "4c", 0.2066, 0.6876, 0.9796], ["O", "4c", 0.1231, 0.1769, 0.9511], ["O", "4c", 0.1298, 0.9914, 0.405], ["O", "4c", 0.1349, 0.583, 0.7008], ["O", "4c", 0.1429, 0.8601, 0.9515], ["O", "4c", 0.1462, 0.3266, 0.4507], ["O", "4c", 0.1481, 0.587, 0.2027]], "relaxed_in": "r²SCAN+U (U = 3 eV on Cu and 1 eV on Cr)", "starting_structure": "a calculated one from the Alexandria database"}, "ground_state": {"method": "r²SCAN+U", "program": "dft", "energy_above_hull_meV_per_atom": 106, "magnetic_order": "ferrimagnetic"}, "notes_on_the_results": {"notes": ["The plasma frequency is 0.37 eV at 3° from a, 0.32 along b and 0.15 at 3° from the normal to the ab plane, with a root mean square of 0.29.", "The resistivity times λ is 634 × 10⁻¹⁶ Ω m² at 6° from a, 824 along b and 1900 at 6° from the normal to the ab plane, with a harmonic mean of 903. A product of over 999 isn't given as a value, since it is only rough, and the k-mesh's noise can make it far too low.", "The mean plasma frequency is 0.29 eV for the majority spin and 0.00 eV for the minority spin, which add in squares. In these sums the two spins have 0.03 and 0.00 states per eV and atom. With one relaxation time, the current's spin polarisation is 100%, in favour of the majority spin.", "A plasma frequency under 0.2 eV may be mostly the k-mesh's noise.", "In this method it has few carriers, whose number rests on a slight overlap of the bands, so these figures are only rough.", "The remaining notes are on the crystal's structure and ground state.", "The crystal comes out as a metal with its U, which suits insulators: a U favours moments, and an order of charges or orbitals that would open a gap can be missed."]}, "run_times": {"this_property": ["r²SCAN+U single point with band energies, 6 runs (17 atoms, 384 k-points, spin-polarised): from 59 s (bands at 97 k-points) to 1.9 min (bands at 340 k-points) on 16 vCPUs (AMD EPYC), summing to 9.4 min.", "BoltzTraP2, band interpolation and Boltzmann transport, 3 runs (17 atoms, 3 bands): from 3 s (97 irreducible k-points) to 3 s (680 irreducible k-points) on 4 vCPUs (AMD EPYC), summing to 9 s.", "Together these used 2.5 vCPU-hours."]}}